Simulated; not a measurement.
{"formula": "TbPdSb", "space_group": "P6_3/mmc", "property": "optical response and colour of a metal", "method": {"name": "r²SCAN", "program": "our DFT code", "known_error": "In our tests on 21 metals, its reflectance near 633 nm missed the measured one by 4 percentage points in the median, but by 19 to 28 in copper, TiN and AuAl₂, and in an earlier test by 38 in VN."}, "notes": ["The spectrum is that of independent particles, without local fields or spin–orbit coupling. The free electrons' damping isn't calculated, but taken as 0.1 eV. The transitions between bands are smeared by 0.1 eV, and their lifetimes, which would smooth peaks and dips, are left out.", "A reflectance is a flat surface's at normal incidence, and the colour is that of its mirror reflection in daylight. They and ε are means over polarisations. The film is free-standing and has that mean ε, and the sunlight is AM1.5G. The sphere is far smaller than the wavelength, and a value for a range is a mean over photon energy. The dip is the lowest clear local minimum from 390 to 750 nm, and its place is only rough.", "The 4f electrons of Tb are held in the core, so every transition from or to them is missing.", "The lowest plasmon is taken as the first energy at which ε₁ rises through zero with an ε₂ under 2, or under 5 if that zero is sharp. The strongest peak of energy loss can lie far higher. Over 8 eV ε₁ often grazes zero, so the plasmon can be many eV wide, and another zero could have counted. Its energy hasn't been tested against measurement.", "The remaining notes are on the crystal's structure and ground state.", "A real form can lie above another if it is made at high pressure or temperature. DFT can also misrank two forms, as r²SCAN puts rutile above anatase, and hcp Co above bcc.", "Tb is calculated as trivalent, with its 4f electrons held in the core, so their moment and levels are left out. Its PAW file is pslibrary's, regenerated with an added f projector that was set by agreement with VASP.", "The ground state's values with spin–orbit coupling are our DFT code's without it, plus the changes that VASP finds in r²SCAN, since our DFT code can't add it with our PAW files that hold 4f electrons in the core."], "structure": {"cell": {"a": 4.539, "c": 7.691}, "sites": [["Tb", "2a", 0, 0, 0], ["Pd", "2c", "1/3", "2/3", 0.25], ["Sb", "2d", "1/3", "2/3", 0.75]], "relaxed_in": "r²SCAN", "starting_structure": "a calculated one from the Materials Project"}, "values": {"unscreened_plasma_energy_of_free_electrons_eV": 1.9, "least_unscreened_plasma_energy_over_polarisations_eV": 1.27, "polarisation_of_plasmon_and_onset": "across c", "lowest_plasmon_eV": 14.87, "interband_onset_eV": null, "reflectance_percent": {"450 nm": 40, "550 nm": 51, "633 nm": 50, "650 nm": 50}, "permittivity_at_633_nm": {"ε1": 7.3, "ε2": 20}, "dip_in_reflectance": {"wavelength_nm": 410, "reflectance_percent": 38}, "interband_ε2": {"0.5 eV": 3.7, "0.75 eV": 1.9, "1 eV": 16, "1.25 eV": 36, "1.5 eV": 21, "2 eV": 20, "3 eV": 10, "5 eV": 8.9}, "colour_CIELAB": {"L*": 76, "a*": -2, "b*": 10, "C*": 10}, "sunlight_absorbed_by_an_opaque_piece_percent": 51, "daylight_through_a_10_nm_film_percent": 25, "width_of_hyperbolic_range_eV": 0.09, "absorption_of_a_small_sphere_in_water_um2_per_um3": {"400 to 700 nm": 16, "700 to 1350 nm": 3.3}, "mean_interband_ε2_from_800_to_2500_nm": 17}, "ground_state": {"method": "r²SCAN", "program": "our DFT code", "energy_above_hull_meV_per_atom": 118, "magnetic_order_without_4f_moments": "none"}, "notes_on_the_results": {"notes": ["The free electrons' plasma energy is 1.90 eV (2.1 across c and 1.3 along c). The plasmon is given for light polarised across c, where the crystal conducts best. That polarisation's ε₁ first rises through zero at 0.53 eV, but with an ε₂ of 7.3 that is too damped to count as a plasmon. The lowest zero that is sharp, or has little loss, is the plasmon at 14.87 eV.", "Up to 8 eV, the mean ε₂ of the transitions between bands has local peaks of 39 at 1.2 eV, 13 at 3.6 eV and 7.3 at 6.8 eV. For light polarised across c, the ε₂ of the transitions between bands is already over 1 at 0.3 eV, the lowest energy that is looked at, so no onset is given. A clear window, in which it stays under 1 just above the plasmon, is looked for only where the plasmon lies under 5 eV.", "At 633 nm, by axis, ε is 11 + 24i across c and −0.40 + 12i along c. Depending on the polarisation, it reflects 52% across c and 45% along c, a contrast of 7 points.", "The absorption of a small sphere of it in water has no strong, clear peak between 0.5 and 5 eV, but rises to 51 μm² per μm³ by 5 eV. The sphere's plasmon needs ε₁ near −3.5 and a small ε₂.", "From 0.32 eV to 0.41 eV the crystal is hyperbolic: ε₁ is negative for one polarisation and positive for another, and in both larger in size than ε₂. The loss matters least at 0.36 eV, where ε is −26 + 23i across c and 19 + 5.1i along c. Its lower end is set by the negative ε₁, and just beyond it ε is −37 + 38i across c. Its upper end is set by the negative ε₁, and just beyond it ε is −14 + 14i across c.", "The remaining notes are on the crystal's structure and ground state.", "The crystal lies 118 meV per atom above another structure of this formula, one built by analogy with a form of TbPtSb, in space group F-43m."]}, "run_times": {"this_property": ["Our DFT code, r²SCAN single point with independent-particle optics (6 atoms, 600 k-points, 60 empty bands): 17 min on 4 vCPUs (AMD EPYC)."]}}